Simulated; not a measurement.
{"formula": "Fe2Pt9Cu", "space_group": "P4/mmm", "property": "magnetic ground state among collinear orders", "method": {"name": "r²SCAN", "program": "dft", "known_error": "On metals of V to Ni other than oxides and halides in our tests, it told rightly whether a magnet has a net moment or is an antiferromagnet in 82 of 96, made strong magnets' net moments 14% too large on average, and gave moments to 13 of 22 that have no magnetic order. Its competing phases and elements may have used any of our builds. Put on one zero, their energies agreed within 0.13 meV per atom in nine of ten, but about one magnetic run in fifty ended in another state."}, "notes": ["The moments are spins alone, and a site's is that within a sphere whose radius is about 0.4 of its atom's shortest bond.", "A label such as Pt1 counts that element's sites, in the structure's order.", "The values with spin–orbit coupling rest on a further run, with no atom moved and the spins started along c. All the others leave it out.", "Moments that are too large can reverse the polarisation's sign, as they do in iron.", "In our tests r²SCAN made most magnetic metals' net moments too large, a few by over half. A weak moment can be several times too large, and even a large one may not be real."], "caution": "Some of these results are doubtful; see the notes after them.", "values": {"magnetic_order": "ferromagnetic", "kind_of_order_is_decided_in_this_method": true, "net_moment_μB_per_formula_unit": 9.26, "magnetisation_T": 0.62, "site_moments_μB": {"Fe": 3.54, "Pt1": 0.13, "Pt2": 0.37, "Pt3": 0.33, "Pt4": 0.26, "Cu": -0.05}, "spin_polarisation_at_fermi_level_percent": -1, "with_spin_orbit": {"sizes_of_spin_moments_μB": {"Fe": 3.54, "Pt": {"from": 0.1, "to": 0.34}}, "net_spin_moment_μB_per_formula_unit": 9.09}, "without_it_on_the_same_k_points": {"sizes_of_spin_moments_μB": {"Fe": 3.56, "Pt": {"from": 0.1, "to": 0.35}}, "net_spin_moment_μB_per_formula_unit": 9.15}, "list_of_orders": [{"order": "parallel spins", "energy_meV_per_magnetic_atom": 0}, {"order": "spins opposed in none of the Fe–Fe pairs at 3.88 Å, none at 3.99 Å and all at 7.63 Å", "energy_meV_per_magnetic_atom": 33}, {"order": "spins opposed in none of the Fe–Fe pairs at 3.88 Å, all at 3.99 Å and none at 7.63 Å", "energy_meV_per_magnetic_atom": 35}, {"order": "spins opposed in half of the Fe–Fe pairs at 3.88 Å, all at 3.99 Å and all at 7.63 Å", "energy_meV_per_magnetic_atom": 36}, {"order": "spins opposed in all of the Fe–Fe pairs at 3.88 Å, none at 3.99 Å and none at 7.63 Å", "energy_meV_per_magnetic_atom": 65}]}, "structure": {"cell": {"a": 3.886, "c": 11.593}, "sites": [["Fe", "2g", 0, 0, 0.3286], ["Pt", "1c", 0.5, 0.5, 0], ["Pt", "2e", 0, 0.5, 0.5], ["Pt", "2h", 0.5, 0.5, 0.3339], ["Pt", "4i", 0, 0.5, 0.1673], ["Cu", "1a", 0, 0, 0]], "relaxed_in": "r²SCAN", "starting_structure": "a calculated one from the Alexandria database"}, "ground_state": {"method": "r²SCAN", "program": "dft", "energy_above_hull_meV_per_atom": 0}, "notes_on_the_results": {"notes": ["By their coarse meshes of k-points, the list's energies can be several meV off.", "The polarisation is averaged over about 0.1 eV, and is negative since it favours the minority spin.", "This is the lowest state found from 15 collinear starts. The list's distances and energies, per Fe, are from rougher runs with fewer k-points, on the structure relaxed from parallel spins. With the two compared states relaxed and with the full k-points, the best other state lies 25 meV per Fe higher. The list leaves out further states, from +38 up."]}}